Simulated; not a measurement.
{"formula": "Ru2TaSn", "space_group": "I4/mmm", "property": "magnetic ground state among collinear orders", "method": {"name": "r²SCAN", "program": "dft", "known_error": "On metals with no moment on V to Ni or in an f shell in our tests, it told rightly whether a magnet has a net moment or is an antiferromagnet in 4 of 7, gave moments to 7 of 18 that have no magnetic order, and made weak magnets' moments several times too large. Its competing phases and elements may have used any of our builds. Put on one zero, their energies agreed within 0.13 meV per atom in nine of ten, but about one magnetic run in fifty ended in another state."}, "notes": ["The values leave out spin–orbit coupling."], "values": {"magnetic_order": "none", "kind_of_order_is_decided_in_this_method": true, "net_moment_μB_per_formula_unit": 0.0}, "structure": {"cell": {"a": 4.294, "c": 6.925}, "sites": [["Ru", "4d", 0, 0.5, 0.25], ["Ta", "2a", 0, 0, 0], ["Sn", "2b", 0, 0, 0.5]], "relaxed_in": "r²SCAN", "starting_structure": "a calculated one from the Open Quantum Materials Database"}, "ground_state": {"method": "r²SCAN", "program": "dft", "energy_above_hull_meV_per_atom": 0}, "notes_on_the_results": {"notes": ["No lower state came from starting with parallel or opposed spins. The first, coarse run had moments, which died in the relaxation."]}}